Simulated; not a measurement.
{"formula": "Ca6Cr2N6H", "space_group": "R-3", "property": "relaxed structure and formation energy", "method": {"name": "r²SCAN", "program": "dft", "known_error": "On compounds other than oxides and halides in our tests, it missed measured formation enthalpies by 0.06 eV per atom and volumes by 1.6% on average. Its competing phases and elements may have used one too. Put on one zero, their energies agreed within 0.13 meV per atom in nine of ten, but about one magnetic run in fifty ended in another state."}, "notes": ["A learned potential took the relaxation's first steps, and DFT finished it. No distortion of lower symmetry was looked for, except any that an order of spins or orbitals brings, so the crystal may be unstable against one.", "The hull is built from a list of measured and predicted phases of these elements, in the same method. Most of those were relaxed by a learned potential and then loosely by DFT, which in a few left the potential's cell as it was.", "In our tests the cohesive energies of 22 transition metals missed by 0.4 eV per atom on average, and a compound carries its elements' errors in proportion.", "Our list of phases has no other structure of this formula, so none was compared.", "Its gap is called direct or indirect in the zone of the magnetic cell, which is 4 times as large as the crystal's primitive cell and folds its bands.", "r²SCAN can choose the wrong magnetic order, or give one to a crystal that really has none."], "caution": "Some of these results are doubtful; see the notes after them.", "structure": {"cell": {"a": 8.964, "c": 9.18}, "sites": [["Ca", "18f", 0.0541, 0.2688, 0.1586], ["Cr", "6c", 0, 0, 0.3762], ["N", "18f", 0.0444, 0.2104, 0.6813], ["H", "3a", 0, 0, 0]], "relaxed_in": "r²SCAN", "before_relaxation": {"source": "a calculated one from the Materials Project", "space_group": "R-3", "cell": {"a": 8.993, "c": 9.218}, "sites": [["Ca", "18f", 0.0538, 0.2686, 0.1596], ["Cr", "6c", 0, 0, 0.3784], ["N", "18f", 0.0443, 0.2097, 0.6811], ["H", "3a", 0, 0, 0]]}}, "values": {"formation_energy_eV_per_atom": -1.092, "energy_above_hull_meV_per_atom": 0, "cohesive_energy_eV_per_atom": 4.46, "band_gap_eV": 0.2, "gap_is_direct": false, "least_direct_gap_eV": 0.26, "density_g_per_cm3": 3.35, "volume_Å3_per_atom": 14.2, "magnetic_order": "antiferromagnetic", "kind_of_order_is_decided_in_this_method": false, "net_moment_μB_per_formula_unit": 0.0, "dimensions_of_bonding": 3, "is_polar": false, "nearest_neighbours_Å": {"Cr–N": 1.8, "Ca–N": 2.46, "Ca–H": 2.64}, "neighbours": {"Ca": "5 N at 2.46 to 2.54 Å and 1 H at 2.64 Å [CaN₅H octahedron, uneven bonds, angles 74 to 101°]", "Cr": "3 N at 1.80 Å and 1 Cr at 2.27 Å [CrN₃, with angles of 112°]", "N": "1 Cr at 1.80 Å and 5 Ca at 2.46 to 2.54 Å", "H": "6 Ca at 2.64 Å"}, "shortest_distances_of_other_pairs_Å": {"Ca–Cr": 2.98, "Ca–Ca": 3.18}, "lowest_mixture_of_other_formulas": [{"formula": "Ca3CrN3H", "space_group": "P6_3/m", "share_of_atoms": 0.533, "formation_energy_eV_per_atom": -1.066, "structure_is_from": "our own calculations"}, {"formula": "Ca3CrN3", "space_group": "Cmcm", "share_of_atoms": 0.467, "formation_energy_eV_per_atom": -1.089, "structure_is_from": "the Materials Project"}], "energy_above_that_mixture_meV_per_atom": -15}, "notes_on_the_results": {"notes": ["The formation energy is relative to fcc Ca, antiferromagnetic bcc Cr, N₂ molecules and H₂ molecules.", "The relaxed crystal is itself among the listed phases, one from the Materials Project, and the Materials Project or the COD lists a sample in its space group.", "The magnetic order is undecided, since the states that were compared may fill their orbitals differently.", "In its magnetic order, a distortion shifts atoms by up to 0.04 Å, which is averaged out in the structure that is given. Before that averaging, half of Cr has 3 N at 1.77 Å and half has 3 N (2 at 1.83 and 1 at 1.84 Å).", "Calculated moments can open a gap as narrow as this crystal's in one that is really a metal, as r²SCAN's do in TaSe₂, though a real gap may also be wider."]}, "run_times": {"relaxation_and_ground_state": ["r²SCAN single point, 3 runs (15 atoms): from 13 s to 13 s (both of those: 54 k-points, spin-polarised) on 4 vCPUs (AMD EPYC), summing to 39 s.", "r²SCAN single point, 17 runs (spin-polarised, light settings): from 7 s (15 atoms, 160 k-points) to 69 s (60 atoms, 40 k-points) on 16 vCPUs (AMD EPYC), summing to 5.9 min.", "r²SCAN relaxation, 14 runs (spin-polarised): from 15 s (15 atoms, 196 k-points, 7 steps) to 4.1 min (30 atoms, 100 k-points, 12 steps) on 16 vCPUs (AMD EPYC), summing to 19 min.", "r²SCAN relaxation (60 atoms, 256 k-points, spin-polarised, 2 steps): 3.5 min on 32 vCPUs (AMD EPYC).", "r²SCAN single point with band energies, 2 runs (60 atoms, 256 k-points, spin-polarised): 5.9 min (bands at 66 k-points) and 11 min (bands at 104 k-points) on 16 vCPUs (AMD EPYC).", "Together these used 13 vCPU-hours."]}}